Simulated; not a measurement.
{"formula": "NbCoRh2", "space_group": "P4/mmm", "property": "Bader charges", "method": {"name": "r²SCAN, with Bader's analysis of the density", "program": "our DFT code", "known_error": "In our tests on over 100 crystals, our DFT code's and VASP's mean charges of an element differed by 0.01 e in the median, and by about 0.3 e at most, in perchlorates, where our DFT code's match a calculation with all the electrons."}, "notes": ["A Bader charge is not an oxidation state: in a salt it's usually smaller, and in an alloy it also counts how the atoms share the space.", "Our own script averages the atoms' charges, and gives any maximum of the density on a bond between two like atoms of a non-metal or metalloid to those atoms.", "Electrons between the atoms, as in an electride, count as an atom's unless the density has a maximum there.", "The remaining notes are on the crystal's structure and ground state.", "r²SCAN puts the magnetic metals Cr, Fe and Co too low in energy beside many of their compounds, so one that has been made can seem unstable, most of all where that element is among its competing phases.", "r²SCAN can give a metal moments that are too large, or that the real one lacks, and can choose the wrong order."], "caution": "The crystal's structure or ground state is in some doubt; see the notes after the results.", "structure": {"cell": {"a": 3.86, "c": 3.725}, "sites": [["Nb", "1a", 0, 0, 0], ["Co", "1c", 0.5, 0.5, 0], ["Rh", "2e", 0, 0.5, 0.5]], "relaxed_in": "r²SCAN", "starting_structure": "a calculated one from the Alexandria database"}, "values": {"mean_charges_e": {"Nb": 1.4, "Co": 0.02, "Rh": -0.71}, "mean_basin_volumes_Å3": {"Nb": 12.1, "Co": 11.5, "Rh": 15.9}}, "ground_state": {"method": "r²SCAN", "program": "our DFT code", "energy_above_hull_meV_per_atom": 14, "magnetic_order": "antiferromagnetic", "kind_of_order_is_decided_in_this_method": false}, "notes_on_the_results": {"notes": ["The remaining notes are on the crystal's structure and ground state.", "The magnetic order is undecided, since the lowest states are too close to rank with confidence.", "In its magnetic order, a distortion strains the crystal by up to 0.4%, which is averaged out in the structure that is given."]}, "run_times": {"this_property": ["Our DFT code, r²SCAN single point with Bader charges (16 atoms, 936 k-points, spin-polarised): 3.2 min on 16 vCPUs (Intel Xeon)."]}}